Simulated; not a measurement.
{"subject": "Diffusion of one Cu adatom at an A step (with a square microfacet), with W in every second site of its edge, of Cu(111)", "series": ["Cu adatoms at an A step (with a square microfacet) of Cu(111), with a solute in its edge, in which the solute changes"], "substrate": "The cell has Cu₇₈W₂ and one adatom, in 10.08 × 10.39 Å at 90°, and is 23.7 Å high. It was cut from the fcc crystal (a = 3.564 Å in PBEsol), with close-packed rows along x, and its lowest 40 atoms are held. The slab is the vicinal (3 2 2) face, whose straight steps have no kinks and lie only four or five rows apart. The added element's arrangement is a chosen model, and wasn't compared with others, such as mixed, clustered or misfitted ones. The clean slab was relaxed in each semilocal method, also from one random shake, which found nothing lower by over 0.02 eV. No other reconstruction was tried, whatever the real face does.", "method": {"PBEsol": "Plane-wave PAW in the DFT code, with a cutoff of 420 eV (the middle of a smooth one), 3 × 3 k-points centred on Γ, Gaussian smearing of 0.15 eV extrapolated to zero, and a dipole correction. Sites and saddles were run without spin, unless a test of each found a lower magnetic state. Each site and saddle is converged to 0.03 eV/Å on DFT's own forces, and each saddle's DFT curvature along its path is negative or nearly zero, unless a doubt says otherwise. Forces had an SCF tolerance of 1e-6 eV an atom, which is looser than the default. Each energy had the default, and the program's search for lower electronic states. In a magnetic slab that search keeps the order of the slab's moments.", "r²SCAN+rVV10": "Converged in the same way at its own lattice constant (-0.1%), with a cutoff of 450 eV. Its points began at PBEsol's, and it had no search of its own for other sites or paths.", "RPBE": "Converged in the same way at its own lattice constant (+3.1%), with a cutoff of 420 eV. Its points began at PBEsol's, and it had no search of its own for other sites or paths.", "search": "The learned potential PET-MAD-S v1.6.0 and then PET-OMAD-S v1.0.0, corrected to this case's 43 PBEsol points, proposed the structures. From 25 unlike places it found 8 sites and traced 5 paths between sites, and 6 exchanges with one surface atom, of which DFT followed the lowest if it came within about 0.6 eV of the hops. Every energy here is DFT's, but which sites a saddle joins, and the stability of each point in other directions, rest on that corrected potential.", "left_out": "The energies have no zero-point or thermal part, and no spin–orbit coupling. The cell is neutral, and the surface has no defects but those named."}, "known_errors": ["Against 5 measured barriers along steps, r²SCAN+rVV10's median error is 35% (0.27 eV), and against 10 measured Ehrlich–Schwoebel barriers it is 0.15 eV (120% of their mean size), with 0.68 eV the worst. PBEsol's are 39% and 136%, and RPBE's 30% and 98%. Always guessing the median measured value would err by 18% and 0.05 eV (44%), so both miss our marks. It was noticed afterwards that one measured descent probably counts from a trap at the step's brink. Counted so, r²SCAN+rVV10's median error falls to 0.10 eV (85%), which still misses. Real steps have kinks, at which descent can be easier. On flat faces, mostly of metals, r²SCAN+rVV10's barriers have a median error of 26% against 87 measurements, which misses our mark of 20%.", "Against 26 measured adsorption energies of metal atoms, nearly all on metals, r²SCAN+rVV10's median error is 26% (0.53 eV; always guessing the measured median gives 15%), and it binds too strongly in 21. That misses our mark of 10%.", "A harder search from other starts, begun on another potential, was made for 7 random cases of this sort (1 slower one had not ended, and may do worse). It changed none of 27 barriers by over 0.03 eV, and 1 more had a value in only one of the searches. Rearranged structures are only met by chance, and it met one over 0.1 eV below the usual search's lowest in none of those cases.", "In 4 random cases at steps, one more layer with a finer k-mesh and more vacuum changed barriers by a mean of 0.02 eV (4% of their mean size) and at most 0.05 eV, and adsorption energies by a mean of 0.01 eV (1% or less of their mean size) and at most 0.01 eV. It changed one case's Ehrlich–Schwoebel barriers by more, from +0.09 to -0.06 eV by a hop, and from -0.07 to -0.16 by exchange. Wider terraces weren't tried. "], "meanings": "An adsorption energy is from the clean slab and the free atom, and is negative where the atom binds. The terrace's hop runs along the step, between the first and second rows behind the edge's own. A barrier for descending counts from the lowest site at the brink, or from the terrace's if the brink has none. An Ehrlich–Schwoebel barrier is the descent's saddle less that of the terrace's hop. In an exchange the adatom takes the place of an atom of the edge, and pushes it out to the step's foot. Exchange on the terrace and along the foot isn't covered, though on some (100) faces it is the terrace's easier move.", "doubts": ["Some of these results are doubtful; see the notes after them."], "energies_eV": {"barrier for hopping on the terrace": {"PBEsol": 0.103, "r²SCAN+rVV10": 0.086, "RPBE": 0.082}, "barrier for hopping along the step's foot": {"PBEsol": 0.441, "r²SCAN+rVV10": 0.381, "RPBE": 0.412}, "barrier for descending by a hop": {"PBEsol": 0.279, "r²SCAN+rVV10": 0.33, "RPBE": 0.204}, "Ehrlich–Schwoebel barrier, by a hop": {"PBEsol": -0.178, "r²SCAN+rVV10": -0.037, "RPBE": -0.258}, "barrier for descending by exchange": {"PBEsol": 0.132, "r²SCAN+rVV10": 0.142, "RPBE": 0.205}, "Ehrlich–Schwoebel barrier, by exchange": {"PBEsol": -0.325, "r²SCAN+rVV10": -0.225, "RPBE": -0.257}, "energy at the step's foot, from the terrace": {"PBEsol": -1.065, "r²SCAN+rVV10": -0.958, "RPBE": -0.836}, "adsorption energy at the step's foot": {"PBEsol": -4.124, "r²SCAN+rVV10": -4.106, "RPBE": -3.11}}, "agreement_between_methods": ["The barrier for hopping along the step's foot spans 0.060 eV among these 3 methods, or 15% of their mean size.", "The adsorption energy at the step's foot spans 1.014 eV among these 3 methods, or 27% of their mean size.", "Of descent by a hop and descent by exchange, descent by exchange is lower in PBEsol and r²SCAN+rVV10, while the two lie within 0.02 eV in RPBE.", "They agree on the sign of each energy that more than one of them gives."], "rates_per_second": {"about": "At 25, 100, 250 and 400 °C, for crossing one copy of that saddle from the site that its barrier counts from, by transition-state theory with no tunnelling or recrossing. Every method takes PBEsol's prefactors, which treat the adatom alone, on a held slab, as a quantum harmonic oscillator. The prefactors haven't been checked against measurements, and an error of 0.1 eV in a barrier changes a rate 49-fold at 25 °C and 5.6-fold at 400 °C.", "hopping on the terrace": {"prefactor": "2.1e12, 2.1e12, 2.1e12, 2.1e12 (from vibrations of 2.8, 2.8 and 5.8 THz at the site, and 3.6 and 5.9 THz across the saddle)", "note": "The barrier is under 3 kT from 100 °C in r²SCAN+rVV10 and RPBE, and from 250 °C in PBEsol. The motion is then no longer by separate hops, and the rate is only a scale.", "PBEsol": "3.8e10, 8.6e10, 2.1e11, 3.6e11", "r²SCAN+rVV10": "7.4e10, 1.5e11, 3.1e11, 4.8e11", "RPBE": "8.7e10, 1.6e11, 3.4e11, 5.1e11", "fastest_over_slowest": "2.3, 1.9, 1.6, 1.4"}, "hopping along the step's foot": {"prefactor": "4.2e12, 4.1e12, 4.1e12, 4.1e12 (from vibrations of 3.5, 4.6 and 5.1 THz at the site, and 3.5 and 5.7 THz across the saddle)", "PBEsol": "1.5e5, 4.6e6, 2.3e8, 2.1e9", "r²SCAN+rVV10": "1.5e6, 3.0e7, 8.8e8, 5.8e9", "RPBE": "4.5e5, 1.1e7, 4.4e8, 3.4e9", "fastest_over_slowest": "10, 6.5, 3.8, 2.8"}, "descending by a hop": {"prefactor": "2.5e12, 2.5e12, 2.5e12, 2.5e12 (from vibrations of 2.6, 3.0 and 6.0 THz at the site, and 3.2 and 5.9 THz across the saddle)", "PBEsol": "4.8e7, 4.2e8, 5.0e9, 2.0e10", "r²SCAN+rVV10": "6.5e6, 8.6e7, 1.6e9, 8.3e9", "RPBE": "8.8e8, 4.3e9, 2.7e10, 7.3e10", "fastest_over_slowest": "1.3e2, 50, 16, 8.8"}, "descending by exchange": {"prefactor": "2.1e12, 2.1e12, 2.1e12, 2.1e12 (assumed to be that for hopping on the terrace, so these rates may be tenfold off or more)", "note": "The barrier is under 3 kT from 250 °C in PBEsol, and from 400 °C in r²SCAN+rVV10. The motion is then no longer by separate hops, and the rate is only a scale.", "PBEsol": "1.2e10, 3.5e10, 1.1e11, 2.2e11", "r²SCAN+rVV10": "8.4e9, 2.5e10, 9.0e10, 1.8e11", "RPBE": "7.2e8, 3.6e9, 2.2e10, 6.1e10", "fastest_over_slowest": "17, 9.7, 5, 3.5"}}, "sites_and_saddles_in_PBEsol": {"terrace site": {"nearest_neighbours_A": "3 Cu at 2.34", "distance_beyond_the_edge's_row_A": -2.85, "height_over_the_edge's_row_A": 1.81, "most_displaced_atom_of_the_slab": "Cu, by 0.05 Å", "adatom's_Bader_charge_e": 0.07, "adatom's_Hirshfeld_moment_muB": 0.0, "change_in_the_work_function_eV": -0.34, "atoms_around_the_adatom_A": "Cu 0.00 0.00 0.00; Cu 0.00 1.03 -2.10; Cu -1.30 -1.14 -1.57; Cu 1.31 -1.14 -1.57; Cu 0.00 -3.16 -1.18; Cu -2.51 0.99 -2.03; Cu 2.52 0.99 -2.03; Cu 0.00 -0.86 -3.77; Cu -1.27 3.11 -2.47; Cu 1.27 3.12 -2.47"}, "saddle on the terrace": {"energy_over_the_terrace_site_eV": 0.103, "nearest_neighbours_A": "1 Cu at 2.28, 1 Cu at 2.29, 1 Cu at 2.64", "distance_beyond_the_edge's_row_A": -3.11, "height_over_the_edge's_row_A": 1.79, "most_displaced_atom_of_the_slab": "Cu, by 0.14 Å", "adatom's_Bader_charge_e": 0.07, "adatom's_Hirshfeld_moment_muB": 0.0, "change_in_the_work_function_eV": -0.31, "adatom's_rough_share_of_the_motion_along_the_path": 0.96, "atoms_around_the_adatom_A": "Cu 0.00 0.00 0.00; Cu -0.72 -1.47 -1.58; Cu 0.64 0.78 -2.06; Cu 1.78 -1.33 -1.43; Cu -1.87 0.72 -1.90; Cu -0.65 2.86 -2.38; Cu 3.13 0.76 -1.98; Cu -3.22 -1.40 -1.50; W 0.58 -3.60 -1.15; Cu 0.59 -1.11 -3.70; Cu -1.97 -3.49 -1.12; Cu 1.87 2.88 -2.39"}, "site at the brink": {"energy_over_the_terrace_site_eV": -0.355, "nearest_neighbours_A": "1 Cu at 2.37, 1 Cu at 2.38, 1 W at 2.45", "distance_beyond_the_edge's_row_A": -0.64, "height_over_the_edge's_row_A": 1.88, "most_displaced_atom_of_the_slab": "Cu, by 0.07 Å", "adatom's_Bader_charge_e": -0.06, "adatom's_Hirshfeld_moment_muB": 0.0, "change_in_the_work_function_eV": -0.28, "atoms_around_the_adatom_A": "Cu 0.00 0.00 0.00; Cu -0.02 1.06 -2.13; Cu -1.31 -1.05 -1.68; W 1.28 -1.20 -1.72; Cu 2.48 1.04 -2.07; Cu -2.56 1.03 -2.09; Cu -0.03 -0.87 -3.84"}, "saddle of the descent by a hop": {"energy_over_the_terrace_site_eV": -0.076, "nearest_neighbours_A": "1 Cu at 2.34, 1 W at 2.42", "distance_beyond_the_edge's_row_A": 1.03, "height_over_the_edge's_row_A": 1.74, "most_displaced_atom_of_the_slab": "Cu, by 0.05 Å", "adatom's_Bader_charge_e": -0.1, "adatom's_Hirshfeld_moment_muB": 0.0, "change_in_the_work_function_eV": -0.23, "adatom's_rough_share_of_the_motion_along_the_path": 0.98, "atoms_around_the_adatom_A": "Cu 0.00 0.00 0.00; Cu -1.18 0.64 -1.91; W 1.40 0.49 -1.91; Cu 0.14 2.68 -2.29; Cu -1.13 -1.34 -3.47; Cu 1.39 -1.37 -3.57; Cu 0.12 0.79 -4.05; W -3.69 0.51 -1.93"}, "saddle of the descent by exchange": {"energy_over_the_terrace_site_eV": -0.222, "nearest_neighbours_A": "1 Cu at 2.28, 1 Cu at 2.34, 1 Cu at 2.55, 1 W at 2.66", "distance_beyond_the_edge's_row_A": -0.75, "height_over_the_edge's_row_A": 1.58, "most_displaced_atom_of_the_slab": "Cu, by 0.67 Å", "adatom's_Bader_charge_e": -0.06, "adatom's_Hirshfeld_moment_muB": 0.0, "change_in_the_work_function_eV": -0.17, "adatom's_rough_share_of_the_motion_along_the_path": 0.4, "atoms_around_the_adatom_A": "Cu 0.00 0.00 0.00; Cu -0.48 -1.70 -1.44; Cu 0.91 1.10 -1.85; Cu -1.60 0.97 -1.74; W 2.04 -1.07 -1.34; W -2.93 -1.13 -1.37; Cu 0.84 -0.90 -3.51; Cu -0.39 3.14 -2.25; Cu 3.40 1.06 -1.77; Cu -1.64 -0.91 -3.52; Cu -0.39 1.25 -3.95"}, "site at the step's foot": {"energy_over_the_terrace_site_eV": -1.065, "nearest_neighbours_A": "1 Cu at 2.38, 2 Cu at 2.47, 1 Cu at 2.48, 1 W at 2.51", "distance_beyond_the_edge's_row_A": 2.24, "height_over_the_edge's_row_A": -0.08, "most_displaced_atom_of_the_slab": "Cu, by 0.15 Å", "adatom's_Bader_charge_e": -0.06, "adatom's_Hirshfeld_moment_muB": 0.0, "change_in_the_work_function_eV": 0.01, "atoms_around_the_adatom_A": "Cu 0.00 0.00 0.00; Cu -1.23 0.21 -2.02; Cu 1.38 0.18 -2.04; Cu -1.16 2.16 -0.31; Cu 0.10 -1.92 -1.58; W 1.39 2.06 -0.37; Cu 0.10 2.35 -2.50; Cu -2.42 -1.92 -1.59; Cu 2.61 -1.92 -1.60; Cu -2.41 2.36 -2.50"}, "saddle along the step's foot": {"energy_over_the_terrace_site_eV": -0.624, "nearest_neighbours_A": "1 Cu at 2.26, 1 Cu at 2.40, 2 Cu at 2.64", "distance_beyond_the_edge's_row_A": 2.42, "height_over_the_edge's_row_A": -0.07, "most_displaced_atom_of_the_slab": "Cu, by 0.28 Å", "adatom's_Bader_charge_e": 0.01, "adatom's_Hirshfeld_moment_muB": 0.0, "change_in_the_work_function_eV": -0.06, "adatom's_rough_share_of_the_motion_along_the_path": 0.91, "atoms_around_the_adatom_A": "Cu 0.00 0.00 0.00; Cu 0.00 0.42 -2.22; Cu 0.00 2.37 -0.38; Cu 1.24 -1.72 -1.58; Cu -1.24 -1.72 -1.58; Cu 2.52 0.34 -2.08; Cu -2.52 0.34 -2.08; W 2.49 2.16 -0.42; W -2.49 2.16 -0.42; Cu 1.26 2.54 -2.56; Cu -1.26 2.54 -2.56; Cu 0.00 -3.85 -1.23; Cu 0.00 -1.44 -3.82"}}, "clean_surface": {"work_function_eV": {"PBEsol": 4.73, "r²SCAN+rVV10": 4.73, "RPBE": 4.45}, "largest_Hirshfeld_moment_of_an_atom_muB": {"PBEsol": 0.0, "r²SCAN+rVV10": 1.89, "RPBE": 1.71}}, "free_atom": {"moment_muB": {"PBEsol": 1.0, "r²SCAN+rVV10": 1.0, "RPBE": 1.0}}, "notes_on_the_results": {"doubts": ["The clean slab is magnetic in r²SCAN+rVV10 (up to 1.89 μB on an atom) and RPBE (up to 1.71 μB on an atom), but not in PBEsol. That magnetism may be an error of the functional, which its values then carry."]}, "run_times": ["r²SCAN+rVV10 relaxation of a bulk metal in the DFT code (1 atoms): 8 s on 8 vCPUs (AMD EPYC).", "r²SCAN+rVV10 relaxation of a clean slab (80 atoms): 1,253 s on 16 vCPUs (AMD EPYC).", "PBEsol relaxation of a bulk metal in the DFT code (1 atoms): 7 s on 8 vCPUs (AMD EPYC).", "PBEsol relaxation of a clean slab, 2 runs (80 atoms): 314 to 574 s each on 16 vCPUs (Intel Xeon).", "search for sites and paths on the learned potential PET-MAD-S v1.6.0 (81 atoms): 692 s on 8 vCPUs (AMD EPYC).", "PBEsol single points that steer the search in the DFT code, 6 runs (81 atoms): 46 to 365 s each on 16 vCPUs (AMD EPYC, Intel Xeon).", "search for sites and paths on the learned potential PET-OMAD-S v1.0.0, corrected to the DFT points so far, 5 runs (81 atoms): 160 to 602 s each on 8 vCPUs (AMD EPYC, Intel Xeon).", "PBEsol points that settle a minimum, and its search for lower states, in the DFT code, 4 runs (81 atoms): 437 to 1,139 s each on 16 vCPUs (AMD EPYC, Intel Xeon).", "PBEsol points that settle a saddle, and its search for lower states, in the DFT code, 6 runs (81 atoms): 374 to 1,140 s each on 16 vCPUs (AMD EPYC, Intel Xeon).", "PBEsol single point of a clean slab, with the search for lower states, in the DFT code (80 atoms): 328 s on 16 vCPUs (AMD EPYC).", "PBEsol states of a free atom in the DFT code (1 atoms): 11 s on 8 vCPUs (AMD EPYC).", "PBEsol single points for the adatom's vibrations in the DFT code, 6 runs (81 atoms): 133 to 301 s each on 16 vCPUs (AMD EPYC, Intel Xeon).", "r²SCAN+rVV10 single point of a clean slab, with the search for lower states, in the DFT code (80 atoms): 1,147 s on 16 vCPUs (AMD EPYC).", "r²SCAN+rVV10 states of a free atom in the DFT code (1 atoms): 31 s on 8 vCPUs (AMD EPYC).", "r²SCAN+rVV10 points that settle a minimum, and its search for lower states, in the DFT code, 3 runs (81 atoms): 551 to 1,428 s each on 16 vCPUs (AMD EPYC, Intel Xeon).", "r²SCAN+rVV10 points that settle a saddle, and its search for lower states, in the DFT code, 6 runs (81 atoms): 640 to 1,101 s each on 16 vCPUs (AMD EPYC, Intel Xeon).", "RPBE relaxation of a bulk metal in the DFT code (1 atoms): 6 s on 8 vCPUs (AMD EPYC).", "RPBE relaxation of a clean slab, 2 runs (80 atoms): 136 to 527 s each on 16 vCPUs (AMD EPYC).", "RPBE single point of a clean slab, with the search for lower states, in the DFT code (80 atoms): 790 s on 16 vCPUs (Intel Xeon).", "RPBE states of a free atom in the DFT code (1 atoms): 11 s on 8 vCPUs (AMD EPYC).", "RPBE points that settle a minimum, and its search for lower states, in the DFT code, 3 runs (81 atoms): 323 to 570 s each on 16 vCPUs (AMD EPYC, Intel Xeon).", "RPBE points that settle a saddle, and its search for lower states, in the DFT code, 6 runs (81 atoms): 438 to 884 s each on 16 vCPUs (AMD EPYC).", "r²SCAN+rVV10 points that settle a minimum, and its search for lower states, in the DFT code (81 atoms): 59 s on one H100.", "RPBE points that settle a minimum, and its search for lower states, in the DFT code (81 atoms): 35 s on one H100."]}